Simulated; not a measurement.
{"material": "amorphous Ta₅₁Zr₄₉ oxide", "family": "optical oxide films and glasses", "design": {"base": "Ta", "second": "Zr", "second_percent": 49, "third": null, "third_percent": 0, "fourth": null, "fourth_percent": 0}, "nominal_atomic_percent": {"O": 69.28, "Ta": 15.67, "Zr": 15.05}, "method": "One cell of this glass, which learned potentials quenched from the melt and DFT then relaxed. One cell's values scatter about the glass's. Springs kept the hot anions from pairing. So fast a quench leaves more disorder than a real glass has, and the composition may really crystallise or unmix. VASP then calculated the cells in r²SCAN+rVV10 at one k-point, without spin. A cell counts as relaxed if no force is over 0.15 eV/Å. A learned potential proposes how the ions follow a strain or a field, and directions in which it slides are pinned. That can leave one cell's modulus a fifth too high. The moduli are Voigt's averages, an upper bound. Neighbours are counted within 1.32 times the cation's usual distance to its three nearest anions, and their means are over the cations. The mean bond length averages each kind of bond's median. The formation energy is from the elements' crystals and molecules, whose runs had their own cutoff and k-meshes, with no correction. The electrons' responses are plain r²SCAN's. The spectrum is of independent electrons on a finer mesh, with the empty bands raised by HSE06's shift. Tauc's line is fitted where α is 30,000 to 200,000 per cm, and no gap is given where it ends well below the cells' lowest transitions. The index is at 633 nm, from ε∞ in a finite field, with that spectrum's dispersion.", "check_against_measurements": {"summary": "Against measurements on dense films and bulk glasses of oxides and oxynitrides, this method's mean error, and its root-mean-square error in a change, were: density 1% low and 5% (45 cases); Young's modulus 18% low and 21% (29 cases); index 1% high and 3% (34 cases); dielectric constant κ 3% low and 37% (76 cases); Tauc gap 13% low and 23% (31 cases, and 1 with no value). Over amorphous materials of all sorts, they were 1% high and 2% for 50 bond lengths, and 1% high and 13% for 53 coordination numbers. No formation energy or thermal conductivity was compared.", "properties": {"density": {"bar": "met", "least_change_taken_as_resolved": "12%"}, "Young's modulus": {"bar": "missed, with an error in a change of 21% (23% among films), against a bar of 11% and 64% for predicting no change", "least_change_taken_as_resolved": "26%"}, "refractive index": {"bar": "missed, with an error in a change of 4.1% among films, against a bar of 3.5% and 19% for predicting no change", "least_change_taken_as_resolved": "7%"}, "dielectric constant κ": {"bar": "missed, with an error in a change of 37% (45% among films), against a bar of 15% and 90% for predicting no change", "least_change_taken_as_resolved": "57%"}, "Tauc gap": {"bar": "missed, with an error in a change of 23%, against a bar of 9% and 39% for predicting no change", "least_change_taken_as_resolved": "26%"}, "mean bond length": {"bar": "missed, with an error in a change of 2.7% among films, against a bar of 2% and 22% for predicting no change", "least_change_taken_as_resolved": "4%"}, "mean coordination number": {"bar": "missed, with an error in a change of 13% (15% among films), against a bar of 10% and 69% for predicting no change", "least_change_taken_as_resolved": "17%"}}}, "known_limit": "In the comparison with measurements, five of nine films with much La or Zr had a calculated κ of 1.6 to 1.8 times the measured one, though two of LaLuO₃ had a third too little. So a rise in κ that comes from adding either may not be real.", "atoms_in_the_cell": {"O": 70, "Ta": 16, "Zr": 15}, "density_g_per_cm3": 6.887, "youngs_modulus_gpa": 110.338, "mean_coordination": 6.226, "mean_bond_length_angstrom": 2.049, "formation_energy_ev_per_atom": -3.318, "static_dielectric_constant": 21.119, "refractive_index": 2.162, "tauc_gap_ev": 4.79, "bulk_modulus_gpa": 105.87, "shear_modulus_gpa": 41.596, "electronic_dielectric_constant": 4.498, "hse06_gap_between_levels_at_gamma_ev": 4.654, "failures": [], "structure_from_the_learned_potential": {"cubic_cell_side_angstrom": 10.973, "positions_angstrom": {"O": [[9.957, 1.606, 3.898], [9.332, 3.077, 6.694], [4.349, 2.089, 6.601], [2.248, 10.195, 0.906], [5.362, 5.045, 0.694], [3.767, 4.572, 8.664], [8.354, 9.59, 5.582], [4.464, 8.091, 1.053], [5.487, 2.585, 1.232], [10.899, 3.359, 0.055], [0.043, 7.874, 5.585], [7.09, 9.406, 9.348], [1.872, 8.244, 2.622], [4.4, 1.689, 4.183], [4.693, 9.665, 9.773], [1.768, 4.008, 2.292], [7.658, 0.834, 4.807], [7.519, 1.486, 8.264], [6.6, 2.976, 3.676], [3.565, 6.103, 2.761], [5.126, 4.92, 6.159], [0.813, 4.764, 5.844], [8.372, 3.086, 0.808], [2.173, 6.827, 0.121], [7.175, 0.616, 10.677], [9.744, 10.755, 1.919], [6.912, 3.058, 6.195], [6.198, 3.899, 9.088], [1.652, 0.632, 5.905], [5.374, 7.875, 3.704], [10.007, 0.625, 10.574], [2.629, 7.051, 7.988], [2.413, 10.911, 3.572], [0.613, 6.061, 3.506], [0.934, 2.321, 8.03], [10.852, 5.739, 0.899], [5.521, 7.32, 6.165], [6.291, 5.633, 3.271], [3.23, 9.225, 5.625], [2.952, 4.484, 0.046], [7.608, 0.791, 2.364], [0.9, 1.333, 1.821], [10.94, 8.746, 0.655], [5.599, 10.396, 6.701], [1.222, 10.94, 9.802], [7.525, 9.309, 3.286], [9.691, 7.518, 2.786], [4.558, 10.902, 1.406], [4.064, 4.268, 4.196], [2.901, 2.014, 10.916], [8.193, 5.503, 1.331], [1.518, 2.675, 4.377], [4.876, 1.388, 9.575], [7.43, 5.288, 7.429], [0.831, 5.12, 9.003], [4.559, 6.734, 9.819], [2.971, 6.443, 5.174], [6.781, 7.043, 8.924], [9.818, 5.859, 6.977], [9.112, 4.487, 4.075], [3.03, 0.136, 8.038], [5.041, 10.321, 4.028], [9.139, 8.384, 7.727], [10.575, 10.321, 4.604], [9.172, 3.922, 9.151], [7.01, 7.953, 0.801], [8.069, 7.071, 4.724], [9.286, 6.34, 9.905], [10.227, 0.188, 7.263], [0.93, 9.375, 7.392]], "Ta": [[0.916, 0.994, 4.102], [10.107, 9.47, 6.445], [0.332, 10.58, 0.644], [9.491, 4.764, 0.078], [8.541, 1.132, 0.689], [1.505, 2.931, 0.895], [8.766, 10.709, 3.802], [8.623, 6.661, 8.218], [1.144, 0.452, 7.867], [4.807, 6.233, 4.602], [5.931, 8.23, 10.294], [3.863, 6.292, 0.978], [0.395, 7.294, 1.92], [2.47, 5.838, 9.401], [7.748, 3.283, 7.993], [5.18, 3.097, 5.316]], "Zr": [[3.323, 0.071, 10.253], [5.454, 5.706, 8.034], [6.302, 9.042, 5.222], [5.599, 1.03, 2.676], [7.567, 7.306, 2.709], [9.881, 6.214, 4.791], [0.011, 4.022, 7.486], [2.012, 4.718, 4.189], [6.721, 4.128, 1.955], [3.53, 9.481, 2.525], [1.994, 7.939, 6.304], [4.609, 3.265, 10.387], [3.794, 0.21, 5.693], [8.522, 2.768, 4.814], [6.165, 0.036, 8.684]]}}, "structure_relaxed_by_dft": {"cubic_cell_side_angstrom": 10.908, "positions_angstrom": {"O": [[9.877, 1.604, 3.867], [9.296, 3.054, 6.647], [4.287, 2.088, 6.588], [2.258, 10.076, 0.94], [5.354, 5.012, 0.627], [3.754, 4.575, 8.601], [8.29, 9.569, 5.547], [4.516, 8.021, 1.058], [5.468, 2.56, 1.217], [10.789, 3.329, 10.896], [10.881, 7.839, 5.531], [7.067, 9.263, 9.098], [1.851, 8.187, 2.705], [4.335, 1.684, 4.141], [4.724, 9.602, 9.717], [1.698, 3.979, 2.266], [7.534, 0.845, 4.751], [7.548, 1.509, 8.33], [6.532, 2.995, 3.664], [3.497, 6.059, 2.724], [5.111, 4.884, 6.084], [1.108, 4.618, 5.994], [8.277, 3.096, 0.654], [2.19, 6.828, 0.096], [7.128, 0.435, 10.652], [9.681, 10.675, 1.898], [6.846, 2.967, 6.179], [6.147, 3.88, 8.981], [1.615, 0.646, 5.893], [5.243, 7.88, 3.68], [9.972, 0.577, 10.48], [2.62, 7.043, 7.897], [2.414, 10.83, 3.566], [0.524, 6.011, 3.608], [0.942, 2.269, 8.123], [10.854, 5.669, 1.004], [5.447, 7.281, 6.167], [6.198, 5.649, 3.173], [3.199, 9.163, 5.547], [2.918, 4.465, 0.04], [7.637, 0.919, 2.349], [0.887, 1.314, 1.794], [10.876, 8.64, 0.697], [5.576, 10.356, 6.656], [1.256, 10.792, 9.766], [7.423, 9.321, 3.227], [9.568, 7.493, 2.821], [4.555, 10.808, 1.428], [4.019, 4.24, 4.139], [2.885, 1.989, 10.848], [8.144, 5.513, 1.333], [1.49, 2.645, 4.306], [4.873, 1.365, 9.526], [7.384, 5.274, 7.27], [0.796, 5.133, 8.985], [4.55, 6.74, 9.721], [2.946, 6.411, 5.117], [6.858, 6.834, 9.003], [9.829, 5.774, 6.853], [8.957, 4.506, 4.027], [3.035, 0.093, 7.981], [5.025, 10.285, 4.03], [9.08, 8.196, 7.66], [10.504, 10.269, 4.6], [9.066, 4.21, 9.012], [7.07, 8.03, 0.76], [7.85, 7.124, 4.705], [9.378, 6.46, 9.968], [10.141, 0.172, 7.29], [0.919, 9.295, 7.344]], "Ta": [[0.905, 0.954, 4.061], [10.003, 9.388, 6.454], [0.359, 10.478, 0.651], [9.46, 4.82, 0.087], [8.498, 1.122, 0.625], [1.472, 2.928, 0.846], [8.708, 10.669, 3.767], [8.667, 6.459, 8.233], [1.141, 0.414, 7.847], [4.756, 6.192, 4.551], [5.957, 8.168, 10.196], [3.859, 6.244, 0.948], [0.374, 7.247, 2.005], [2.456, 5.842, 9.314], [7.683, 3.292, 7.913], [5.114, 3.068, 5.276]], "Zr": [[3.341, 0.039, 10.238], [5.43, 5.741, 7.928], [6.269, 8.978, 5.211], [5.606, 1.011, 2.69], [7.461, 7.317, 2.633], [9.656, 6.245, 4.774], [0.069, 3.958, 7.473], [1.979, 4.671, 4.173], [6.693, 4.1, 1.915], [3.571, 9.373, 2.585], [1.943, 7.879, 6.208], [4.579, 3.238, 10.294], [3.75, 0.21, 5.683], [8.451, 2.753, 4.778], [6.167, 0.032, 8.608]]}}, "run_times": ["melt and quench on the learned potential PET-MAD-S 1.6 (with VASP's single points, to correct its pressure), 6 runs (101 to 104 atoms): 6,889 to 23,918 s each on 4 vCPUs (AMD EPYC).", "r²SCAN+rVV10 relaxation in VASP, 6 runs (101 to 104 atoms): 391 to 1,819 s each on 16 vCPUs (AMD EPYC, Intel Xeon).", "r²SCAN response to a field in VASP, 4 runs (101 to 104 atoms): 2,574 to 5,003 s each on 16 vCPUs (AMD EPYC).", "r²SCAN+rVV10 force constants in VASP, 4 runs (101 to 104 atoms): 647 to 906 s each on 16 vCPUs (AMD EPYC).", "r²SCAN+rVV10 elastic constants in VASP, 6 runs (101 to 104 atoms): 787 to 1,692 s each on 16 vCPUs (AMD EPYC, Intel Xeon).", "HSE06 levels in VASP, 4 runs (101 to 104 atoms): 177 to 299 s each on 16 vCPUs (AMD EPYC, Intel Xeon).", "r²SCAN optical spectrum in VASP, 4 runs (101 to 104 atoms): 680 to 1,170 s each on 16 vCPUs (AMD EPYC)."]}